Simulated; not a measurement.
{"formula": "La3MnO6", "space_group": "Cmc2_1", "property": "band gap and magnetic moments under pressure", "method": {"name": "r²SCAN+U (U = 1.7 eV on Mn), from cells of slightly less and more volume with the shape and atoms relaxed, at 0 K", "program": "dft", "known_error": "In our tests of r²SCAN on nine mostly stiff crystals without moments, the gap's dE/d ln V was on average 1.0 eV from the measured one and its dE/dP 7 meV per GPa, though a soft crystal's error per GPa can be many times that, and those tests say nothing of a magnet's slopes."}, "notes": ["The remaining notes are on the crystal's structure and ground state.", "In our tests on oxides, the gap in r²SCAN with a U missed measured ones by 0.5 eV on average, and was about as often too wide as too narrow.", "r²SCAN+U can choose the wrong magnetic order, or give one to a crystal that really has none."], "caution": "The crystal's structure or ground state is in some doubt; see the notes after the results.", "structure": {"cell": {"a": 9.507, "b": 11.722, "c": 5.722}, "sites": [["La", "4a", 0, 0.1054, 0], ["La", "8b", 0.199, 0.3882, 0.0379], ["Mn", "4a", 0, 0.3223, 0.5704], ["O", "4a", 0, 0.2832, 0.2483], ["O", "4a", 0, 0.4515, 0.7546], ["O", "8b", 0.1543, 0.2472, 0.7309], ["O", "8b", 0.1572, 0.0102, 0.2717]], "relaxed_in": "r²SCAN+U (U = 1.7 eV on Mn)", "starting_structure": "a calculated one from the Open Quantum Materials Database"}, "values": {"gap_slope_with_pressure_meV_per_GPa": -16.8, "gap_slope_with_log_volume_eV": 1.76, "least_direct_gap_slope_with_log_volume_eV": 1.52, "log_moment_slope_with_log_volume": 0.13, "hydrostatic_bulk_modulus_GPa": 105}, "ground_state": {"method": "r²SCAN+U", "program": "dft", "energy_above_hull_meV_per_atom": 84, "band_gap_eV": 0.97, "magnetic_order": "ferromagnetic", "kind_of_order_is_decided_in_this_method": false}, "notes_on_the_results": {"notes": ["With 2% less and more volume (steps of 0.02 in ln V), and the shape and atoms relaxed, in the same magnetic order, the pressure changes by +2.19 and −2.01 GPa, which is a bulk modulus of 105 GPa. Each 1% of volume changes a by 0.34%, b by 0.44% and c by 0.22%.", "The r²SCAN+U gap changes by −36 meV when squeezed and by +34 meV when stretched, so dE/d ln V is 1.76 eV and dE/dP is −16.8 meV per GPa.", "The least direct gap changes by −29 meV when squeezed and by +32 meV when stretched, so its dE/d ln V is 1.52 eV and its dE/dP is −14.5 meV per GPa.", "The integral of the spin density's size, which is 0.43 μB per atom, changes by −0.25% when squeezed and by +0.25% when stretched, so d ln m/d ln V is 0.13. The net moment doesn't change.", "The remaining notes are on the crystal's structure and ground state.", "The magnetic order is undecided, since the lowest states are too close to rank with confidence.", "The gap depends on the order: in r²SCAN+U and on the same k-points, another state, with opposed spins and no net moment, has a gap that is 0.15 eV wider."]}, "run_times": {"this_property": ["r²SCAN+U relaxation in a fixed cell, 6 runs (20 atoms, 120 k-points, spin-polarised): from 52 s (3 steps) to 96 s (6 steps) on 16 vCPUs (AMD EPYC), summing to 7.0 min.", "r²SCAN+U single point with band energies, 3 runs (20 atoms, 120 k-points, spin-polarised): from 47 s (bands at 40 k-points) to 50 s (bands at 41 k-points) on 16 vCPUs (AMD EPYC), summing to 2.4 min.", "Together these used 2.5 vCPU-hours."]}}